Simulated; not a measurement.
{"formula": "TlAgSbBr6", "space_group": "P-31c", "property": "optical response and colour of a metal", "method": {"name": "r²SCAN+rVV10", "program": "dft", "known_error": "In our tests on 21 metals, its reflectance near 633 nm missed the measured one by 4 percentage points in the median, but by 19 to 28 in copper, TiN and AuAl₂, and in an earlier test by 38 in VN."}, "notes": ["The spectrum is that of independent particles, without local fields or spin–orbit coupling. The free electrons' damping isn't calculated, but taken as 0.1 eV. The transitions between bands are smeared by 0.1 eV, and their lifetimes, which would smooth peaks and dips, are left out.", "A reflectance is a flat surface's at normal incidence, and the colour is that of its mirror reflection in daylight. They and ε are means over polarisations. The film is free-standing and has that mean ε, and the sunlight is AM1.5G. The sphere is far smaller than the wavelength, and a value for a range is a mean over photon energy.", "The lowest plasmon is taken as the first energy at which ε₁ rises through zero with an ε₂ under 2, or under 5 if that zero is sharp. The strongest peak of energy loss can lie far higher."], "caution": "The crystal's structure or ground state is in some doubt; see the notes after the results.", "structure": {"cell": {"a": 7.081, "c": 13.361}, "sites": [["Tl", "2b", 0, 0, 0], ["Ag", "2c", "1/3", "2/3", 0.25], ["Sb", "2d", "2/3", "1/3", 0.25], ["Br", "12i", 0.004, 0.3539, 0.6309]], "relaxed_in": "r²SCAN+rVV10", "starting_structure": "a calculated one from the Alexandria database"}, "values": {"unscreened_plasma_energy_of_free_electrons_eV": 1.44, "least_unscreened_plasma_energy_over_polarisations_eV": 1.24, "polarisation_of_plasmon_and_onset": "along c", "lowest_plasmon_eV": 1.05, "interband_onset_eV": null, "width_of_clear_window_above_plasmon_eV": 1.08, "reflectance_percent": {"450 nm": 20, "550 nm": 18, "633 nm": 15, "650 nm": 15}, "permittivity_at_633_nm": {"ε1": 5.0, "ε2": 0.84}, "interband_ε2": {"0.5 eV": 13, "0.75 eV": 7.8, "1 eV": 1.2, "1.25 eV": 0.75, "1.5 eV": 0.51, "2 eV": 0.81, "3 eV": 2.2, "5 eV": 5.2}, "colour_CIELAB": {"L*": 49, "a*": -2, "b*": -5, "C*": 6}, "sunlight_absorbed_by_an_opaque_piece_percent": 80, "daylight_through_a_10_nm_film_percent": 83, "width_of_hyperbolic_range_eV": 0.0, "absorption_of_a_small_sphere_in_water_um2_per_um3": {"400 to 700 nm": 3.9, "700 to 1350 nm": 5.2}, "mean_interband_ε2_from_800_to_2500_nm": 4.4}, "ground_state": {"method": "r²SCAN+rVV10", "program": "dft", "energy_above_hull_meV_per_atom": 55, "magnetic_order": "none"}, "notes_on_the_results": {"notes": ["The free electrons' plasma energy is 1.44 eV (1.2 across c and 1.8 along c). The plasmon is given for light polarised along c, where the crystal conducts best. That polarisation's ε₁ first rises through zero at 0.46 eV, but with an ε₂ of 15 that is too damped to count as a plasmon. The lowest zero that is sharp, or has little loss, is the plasmon at 1.05 eV. By axis, the lowest plasmons are: 1.02 eV (a zero at 0.32 eV is too damped) across c and 1.05 eV (a zero at 0.46 eV is too damped) along c.", "Up to 8 eV, the mean ε₂ of the transitions between bands has local peaks of 15 at 0.6 eV, 6.5 at 3.5 eV and 6.1 at 5.3 eV. For light polarised along c, the ε₂ of the transitions between bands is already over 1 at 0.3 eV, the lowest energy that is looked at, so no onset is given. But it falls under 1 higher up. Counting only energies below 5 eV, it stays there longest from 0.95 eV, and that stretch ends at 2.13 eV. It stays under 1 from the plasmon up to 2.13 eV, which is a clear window of 1.08 eV.", "Between 0.5 and 5 eV, a small sphere of it in water absorbs with its most prominent peak at 0.92 eV, where its cross-section for each volume is 31 μm² per μm³ and ε is −2.6 + 1.7i for the polarisation that absorbs most. The sphere's plasmon needs ε₁ near −3.5 and a small ε₂.", "From 6.01 eV to 6.17 eV, ε₁ is negative for one polarisation and positive for another, and that is the widest of several such stretches. But to count as hyperbolic it has to be larger in size than ε₂ in both, and no such range is 0.05 eV wide. Within that stretch it comes nearest at 6.08 eV, where ε is 0.65 + 5.4i across c and −0.22 + 4.4i along c.", "The remaining notes are on the crystal's structure and ground state.", "In our runs, under 1% of the halogen-rich crystals that began from a measured structure were metals without moments. So the real crystal may distort, split its valences or take moments, and have a gap, though HSE06 seldom opened one in such a metal's own structure."]}, "run_times": {"this_property": ["r²SCAN+rVV10 single point with independent-particle optics (18 atoms, 144 k-points, 245 bands, k·p interpolation between the k-points): 93 s on 16 vCPUs (Intel Xeon)."]}}